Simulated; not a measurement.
{"formula": "MnAu4Zn7", "space_group": "P-1", "property": "altermagnetism and spin splitting", "method": {"name": "r²SCAN", "program": "dft", "known_error": "Its classing of a given order agreed with a second analysis for all 137 antiferromagnets in our tests, so it is as sure as the calculated order and structure."}, "notes": ["The values leave out spin–orbit coupling.", "The remaining notes are on the crystal's structure and ground state.", "r²SCAN can give a metal moments that are too large, or that the real one lacks, and can choose the wrong order."], "values": {"is_altermagnet": false, "largest_spin_moment_within_a_sphere_μB": 3.88}, "structure": {"cell": {"a": 5.015, "b": 5.45, "c": 6.912, "alpha": 85.43, "beta": 77.37, "gamma": 86.63}, "sites": [["Mn", "1a", 0, 0, 0], ["Au", "2i", 0.2213, 0.5293, 0.3135], ["Au", "2i", 0.2863, 0.7827, 0.6708], ["Zn", "1c", 0, 0.5, 0], ["Zn", "2i", 0.2136, 0.0215, 0.33], ["Zn", "2i", 0.2897, 0.2755, 0.6633], ["Zn", "2i", 0.4855, 0.2384, 0.0032]], "relaxed_in": "r²SCAN", "starting_structure": "a calculated one from the Alexandria database"}, "ground_state": {"method": "r²SCAN", "program": "dft", "energy_above_hull_meV_per_atom": 41, "magnetic_order": "antiferromagnetic"}, "notes_on_the_results": {"notes": ["In the calculated order, spins are opposed in all of the Mn–Mn pairs at 5.02 Å and in all at 5.45 Å. The real crystal's pattern can be another.", "It isn't an altermagnet, since a translation takes one spin's atoms to the other's, which makes the two spins' bands the same at every k-point. None of the orders that were searched is one."]}}